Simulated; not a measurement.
{"formula": "SrCa(SO4)2", "space_group": "P-3m1", "property": "dielectric response", "method": {"name": "r²SCAN perturbation theory, at 0 K", "program": "dft", "known_error": "In our tests against measurements, in r²SCAN, electronic permittivities of main-group and closed-shell compounds were typically 4% too high (65 crystals)."}, "notes": ["The indices and the reflectance, at normal incidence, hold well below the gap and above the vibrations, and the polarisability is by Clausius and Mossotti's relation. A single permittivity is a mean over directions, and the single index and the reflectance follow from the mean electronic permittivity. The principal indices are listed lowest first, and the birefringence is their spread.", "Tensors have x along a and y in the plane of a and b, and a Born tensor is that of the atom at its site's listed position, with a row for each direction of the field. An element's sites are numbered in the structure's order.", "The listed frequencies are harmonic, at Γ and transverse, with each degenerate set given once, and a negative one is imaginary. Stability away from Γ wasn't calculated.", "The remaining notes are on the crystal's structure and ground state.", "The gap in r²SCAN is typically 20 to 30% too narrow, by our tests."], "caution": "Some of these results are doubtful; see the notes after them.", "structure": {"cell": {"a": 5.276, "c": 7.378}, "sites": [["Sr", "1a", 0, 0, 0], ["Ca", "1b", 0, 0, 0.5], ["S", "2d", "1/3", "2/3", 0.2139], ["O", "2d", "1/3", "2/3", 0.0147], ["O", "6i", 0.1807, 0.8193, 0.2812]], "relaxed_in": "r²SCAN", "starting_structure": "a calculated one from the Alexandria database"}, "values": {"static_permittivity": null, "electronic_permittivity": 2.4, "ionic_permittivity": null, "refractive_index": 1.55, "principal_refractive_indices": [1.541, 1.555, 1.555], "birefringence": 0.014, "reflectance_below_the_gap": 0.047, "electronic_polarisability_Å3_per_formula_unit": 13.5, "static_permittivity_tensor": null, "electronic_permittivity_tensor": [[2.42, 0, 0], [0, 2.42, 0], [0, 0, 2.37]], "born_charges_e": [{"site": "Sr", "mean": 2.47, "tensor": [[2.58, 0, 0], [0, 2.58, 0], [0, 0, 2.25]]}, {"site": "Ca", "mean": 2.7, "tensor": [[2.47, 0, 0], [0, 2.47, 0], [0, 0, 3.16]]}, {"site": "S", "mean": 3.57, "tensor": [[3.83, 0, 0], [0, 3.83, 0], [0, 0, 3.06]]}, {"site": "O1", "mean": -1.35, "tensor": [[-1.14, 0, 0], [0, -1.14, 0], [0, 0, -1.76]]}, {"site": "O2", "mean": -1.6, "tensor": [[-2.15, 0.72, 0.48], [0.72, -1.32, -0.28], [0.39, -0.22, -1.33]]}], "infrared_active_frequencies_cm-1": [-49, 141, 178, 213, 314, 439, 609, 618, 1026, 1099, 1159], "permittivity_that_each_adds": null, "other_optical_frequencies_cm-1": [37, 52, 116, 173, 191, 445, 619, 631, 1027, 1101, 1202], "highest_polar_longitudinal_frequency_cm-1": 1226}, "ground_state": {"method": "r²SCAN", "program": "dft", "energy_above_hull_meV_per_atom": 48, "magnetic_order": "none"}, "notes_on_the_results": {"notes": ["The static permittivity is too unsure to count as a result. A vibration at Γ is imaginary, at 49i cm⁻¹, so in r²SCAN the crystal would distort, unless zero-point motion or heat holds it. The ions' response holds only at a minimum. Moving the atoms along the vibration at 49i cm⁻¹ would lower the space group to Cm or C2, or further, depending on how its components are combined. From the electrons and the real vibrations alone, the static permittivity would be 6.13 in the plane of a and b and 5.00 along c, with a mean of 5.75. That leaves out a polar vibration that came out imaginary or at zero, so a real crystal's value may be far higher for a field along that vibration's dipole.", "The lowest optical vibration's kinetic energy is 49% O and 40% Sr, and the highest one's 55% O and 45% S.", "By site, the lowest vibration's kinetic energy is 40% Sr, 31% O1 and 19% O2.", "The structure's symmetry forbids piezoelectricity."]}, "run_times": {"this_property": ["r²SCAN DFPT Γ-point phonons, permittivity and Born charges with their ground state (12 atoms, 75 k-points, further k-points of its own for the field's response): 20 s on 16 vCPUs (AMD EPYC)."]}}